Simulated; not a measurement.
{"series": "The ions of TiF₂₋ₙ(NMe2)ₙ, in the gas", "what_changes": "the number of F ligands that NMe2 replaces, n", "about": "These values are gathered from the members' own records, and the series may have further members that aren't given here. A pair of members is compared in the methods that have both. The methods disagree on it if two put it in opposite orders, each by more than any stated margin, and it's otherwise too close to tell if one is within that margin. Signs are counted likewise. A percentage is null where the mean size is within the margin. Agreement between methods doesn't show that they're right.", "quantities": [{"quantity": "the vertical ionisation energy, in eV", "methods_and_checks": ["Single points in PySCF, in a triple-zeta basis with diffuse functions (quadruple zeta for CCSD(T)), on ωB97X-D3(BJ) structures, with a shared spin–orbit shift and, unless the value is vertical, zero-point energy. A member may never have been made. The check that follows covers only the members that are marked as within it. On 24 measured vertical ionisation energies of transition metals' compounds (d⁰ and d¹⁰ halides and oxides, metallocenes and two carbonyls), ωB97M-V is off by a mean of 0.22 eV (2.3%), which passes the limit of 5% that was set beforehand, as do its trends."], "members": [{"member": "TiF2", "note": "It's within the check.", "ωB97M-V": 8.05, "PBE0-D3(BJ)": 8.13, "r²SCAN-D4": 8.08, "B2GP-PLYP-D3(BJ)": 8.08, "CCSD(T)": 8.08}, {"member": "TiF(NMe2)", "ωB97M-V": 6.64, "PBE0-D3(BJ)": 6.67, "r²SCAN-D4": 6.67, "B2GP-PLYP-D3(BJ)": 6.67, "CCSD(T)": 6.67}, {"member": "Ti(NMe2)2", "ωB97M-V": 5.8, "PBE0-D3(BJ)": 5.82, "r²SCAN-D4": 5.83, "B2GP-PLYP-D3(BJ)": 5.73, "CCSD(T)": 5.82}], "agreement": {"margin": 0.05, "all methods": {"on_each_member's_sign": {"agree": 3, "disagree": 0}, "on_each_pair's_order": {"agree": 3, "disagree": 0}}, "PBE0-D3(BJ) against ωB97M-V": {"on_each_member's_sign": {"agree": 3, "disagree": 0}, "on_each_pair's_order": {"agree": 3, "disagree": 0}, "mean_difference": 0.0433, "mean_absolute_difference_as_percent_of_the_mean_size": 0.6, "mean_absolute_difference_in_changes_between_members_as_percent_of_their_mean_size": 2.7}, "r²SCAN-D4 against ωB97M-V": {"on_each_member's_sign": {"agree": 3, "disagree": 0}, "on_each_pair's_order": {"agree": 3, "disagree": 0}, "mean_difference": 0.03, "mean_absolute_difference_as_percent_of_the_mean_size": 0.4, "mean_absolute_difference_in_changes_between_members_as_percent_of_their_mean_size": 0.0}, "B2GP-PLYP-D3(BJ) against ωB97M-V": {"on_each_member's_sign": {"agree": 3, "disagree": 0}, "on_each_pair's_order": {"agree": 3, "disagree": 0}, "mean_difference": -0.00333, "mean_absolute_difference_as_percent_of_the_mean_size": 0.6, "mean_absolute_difference_in_changes_between_members_as_percent_of_their_mean_size": 4.4}, "CCSD(T) against ωB97M-V": {"on_each_member's_sign": {"agree": 3, "disagree": 0}, "on_each_pair's_order": {"agree": 3, "disagree": 0}, "mean_difference": 0.0267, "mean_absolute_difference_as_percent_of_the_mean_size": 0.4, "mean_absolute_difference_in_changes_between_members_as_percent_of_their_mean_size": 0.4}}}, {"quantity": "the adiabatic ionisation energy, in eV", "methods_and_checks": ["Single points in PySCF, in a triple-zeta basis with diffuse functions (quadruple zeta for CCSD(T)), on ωB97X-D3(BJ) structures, with a shared spin–orbit shift and, unless the value is vertical, zero-point energy. A member may never have been made. Each ion has the lowest form that any start reached. Other isomers weren't searched for, and may lie lower. The check that follows covers only the members that are marked as within it. On 23 measured adiabatic ionisation energies of transition metals' compounds (small oxides, carbonyls, Cp compounds and three monofluorides), ωB97M-V is off by a mean of 0.22 eV (2.9%), which passes the limit of 5% that was set beforehand, as do its trends."], "members": [{"member": "TiF2", "ωB97M-V": 7.85, "PBE0-D3(BJ)": 7.89, "r²SCAN-D4": 7.87, "B2GP-PLYP-D3(BJ)": 7.89, "CCSD(T)": 7.88}, {"member": "TiF(NMe2)", "ωB97M-V": 6.5, "PBE0-D3(BJ)": 6.52, "r²SCAN-D4": 6.55, "B2GP-PLYP-D3(BJ)": 6.48, "CCSD(T)": 6.53}, {"member": "Ti(NMe2)2", "ωB97M-V": 5.7, "PBE0-D3(BJ)": 5.73, "r²SCAN-D4": 5.77, "B2GP-PLYP-D3(BJ)": 5.66, "CCSD(T)": 5.75}], "agreement": {"margin": 0.05, "all methods": {"on_each_member's_sign": {"agree": 3, "disagree": 0}, "on_each_pair's_order": {"agree": 3, "disagree": 0}}, "PBE0-D3(BJ) against ωB97M-V": {"on_each_member's_sign": {"agree": 3, "disagree": 0}, "on_each_pair's_order": {"agree": 3, "disagree": 0}, "mean_difference": 0.03, "mean_absolute_difference_as_percent_of_the_mean_size": 0.4, "mean_absolute_difference_in_changes_between_members_as_percent_of_their_mean_size": 0.9}, "r²SCAN-D4 against ωB97M-V": {"on_each_member's_sign": {"agree": 3, "disagree": 0}, "on_each_pair's_order": {"agree": 3, "disagree": 0}, "mean_difference": 0.0467, "mean_absolute_difference_as_percent_of_the_mean_size": 0.7, "mean_absolute_difference_in_changes_between_members_as_percent_of_their_mean_size": 2.3}, "B2GP-PLYP-D3(BJ) against ωB97M-V": {"on_each_member's_sign": {"agree": 3, "disagree": 0}, "on_each_pair's_order": {"agree": 3, "disagree": 0}, "mean_difference": -0.00667, "mean_absolute_difference_as_percent_of_the_mean_size": 0.5, "mean_absolute_difference_in_changes_between_members_as_percent_of_their_mean_size": 3.7}, "CCSD(T) against ωB97M-V": {"on_each_member's_sign": {"agree": 3, "disagree": 0}, "on_each_pair's_order": {"agree": 3, "disagree": 0}, "mean_difference": 0.0367, "mean_absolute_difference_as_percent_of_the_mean_size": 0.5, "mean_absolute_difference_in_changes_between_members_as_percent_of_their_mean_size": 0.9}}}, {"quantity": "the adiabatic electron affinity, in eV", "methods_and_checks": ["Single points in PySCF, in a triple-zeta basis with diffuse functions (quadruple zeta for CCSD(T)), on ωB97X-D3(BJ) structures, with a shared spin–orbit shift and, unless the value is vertical, zero-point energy. A member may never have been made. Each ion has the lowest form that any start reached. Other isomers weren't searched for, and may lie lower. The check that follows covers only the members that are marked as within it. On 36 measured adiabatic electron affinities of transition metals' compounds (mostly oxides and carbonyls, with only two halides), ωB97M-V is off by a mean of 0.20 eV (9.8%), which passes the limit of 12% that was set beforehand, as do its trends."], "members": [{"member": "TiF2", "ωB97M-V": 1.07, "PBE0-D3(BJ)": 0.84, "r²SCAN-D4": 0.83, "B2GP-PLYP-D3(BJ)": 0.99, "CCSD(T)": 1.1}, {"member": "TiF(NMe2)", "note": "In the reference determinant of CCSD(T), TiF(NMe2)⁻ is a mixture of spins (⟨S²⟩ is 0.99, against 0.75 for a pure doublet), which makes CCSD(T) and B2GP-PLYP-D3(BJ) less sure.", "ωB97M-V": 0.65, "PBE0-D3(BJ)": 0.47, "r²SCAN-D4": 0.42, "B2GP-PLYP-D3(BJ)": 0.45, "CCSD(T)": 0.71}, {"member": "Ti(NMe2)2", "note": "In the reference determinant of CCSD(T), Ti(NMe2)2⁻ is a mixture of spins (⟨S²⟩ is 1.24, against 0.75 for a pure doublet), which makes CCSD(T) and B2GP-PLYP-D3(BJ) less sure.", "ωB97M-V": 0.4, "PBE0-D3(BJ)": 0.25, "r²SCAN-D4": 0.19, "B2GP-PLYP-D3(BJ)": 0.18, "CCSD(T)": 0.44}], "agreement": {"margin": 0.05, "all methods": {"on_each_member's_sign": {"agree": 3, "disagree": 0}, "on_each_pair's_order": {"agree": 3, "disagree": 0}}, "PBE0-D3(BJ) against ωB97M-V": {"on_each_member's_sign": {"agree": 3, "disagree": 0}, "on_each_pair's_order": {"agree": 3, "disagree": 0}, "mean_difference": -0.187, "mean_absolute_difference_as_percent_of_the_mean_size": 26.4, "mean_absolute_difference_in_changes_between_members_as_percent_of_their_mean_size": 11.9}, "r²SCAN-D4 against ωB97M-V": {"on_each_member's_sign": {"agree": 3, "disagree": 0}, "on_each_pair's_order": {"agree": 3, "disagree": 0}, "mean_difference": -0.227, "mean_absolute_difference_as_percent_of_the_mean_size": 32.1, "mean_absolute_difference_in_changes_between_members_as_percent_of_their_mean_size": 4.5}, "B2GP-PLYP-D3(BJ) against ωB97M-V": {"on_each_member's_sign": {"agree": 3, "disagree": 0}, "on_each_pair's_order": {"agree": 3, "disagree": 0}, "mean_difference": -0.167, "mean_absolute_difference_as_percent_of_the_mean_size": 23.6, "mean_absolute_difference_in_changes_between_members_as_percent_of_their_mean_size": 20.9}, "CCSD(T) against ωB97M-V": {"on_each_member's_sign": {"agree": 3, "disagree": 0}, "on_each_pair's_order": {"agree": 3, "disagree": 0}, "mean_difference": 0.0433, "mean_absolute_difference_as_percent_of_the_mean_size": 6.1, "mean_absolute_difference_in_changes_between_members_as_percent_of_their_mean_size": 4.5}}}, {"quantity": "the peak of the total cross section for ionisation by electrons, in Å²", "methods_and_checks": ["The binary-encounter-Bethe (BEB) model, on PySCF's Hartree–Fock orbitals with its threshold moved to DFT's ionisation energy, or on G₀W₀'s levels from ωB97X-D3(BJ). Both have core potentials beyond Ne. On 1 measured peak cross section of a transition metal's compound, BEB on Hartree–Fock's levels is off by 0.30 Å² (2.0%), but that is too few to judge."], "members": [{"member": "TiF2", "BEB on Hartree–Fock's levels": 5.23, "BEB on G₀W₀'s levels": 6.34}, {"member": "TiF(NMe2)", "BEB on Hartree–Fock's levels": 12.1, "BEB on G₀W₀'s levels": 14.0}, {"member": "Ti(NMe2)2", "BEB on Hartree–Fock's levels": 19.9, "BEB on G₀W₀'s levels": 23.0}], "agreement": {"BEB on G₀W₀'s levels against BEB on Hartree–Fock's levels": {"on_each_member's_sign": {"agree": 3, "disagree": 0}, "on_each_pair's_order": {"agree": 3, "disagree": 0}, "mean_difference": 2.04, "mean_absolute_difference_as_percent_of_the_mean_size": 16.4, "mean_absolute_difference_in_changes_between_members_as_percent_of_their_mean_size": 13.6}}}, {"quantity": "the mean static electronic polarisability, in Å³", "methods_and_checks": ["ωB97M-V without its VV10 term, in PySCF, with all electrons in x2c-TZVPPall and diffuse functions. The polarisability is the electronic part alone, from the dipole in small static fields. The check that follows covers only the members that are marked as within it. On 16 measured polarisabilities (of hydrides, halides, three metallocenes and OsO4), ωB97M-V is off by a mean of 0.31 Å³ (3.6%), which passes the limit of 6% that was set beforehand, as do its trends."], "members": [{"member": "TiF2", "ωB97M-V": 7.92}, {"member": "TiF(NMe2)", "ωB97M-V": 13.4}, {"member": "Ti(NMe2)2", "ωB97M-V": 20.0}]}]}